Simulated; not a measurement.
{"formula": "SrHfO3", "space_group": "Pnma", "property": "phonon spectrum", "method": {"name": "harmonic phonons by finite displacements in r²SCAN", "program": "The DFT code for the forces and phonopy 4.13 for the interpolation, with our own scripts for the force constants and sums", "known_error": "In our tests of r²SCAN on insulators without moments, the highest optical frequency at Γ, without any longitudinal shift, was typically 1.3% from the measured one (91 crystals) and the entropy at 298 K 1.2% (62), with nine in ten within about 6 and 4%, but one soft polar mode was 30% too low."}, "notes": ["The force constants are from frozen waves at 8 distinct wavevectors, on a superlattice that is at least 11 Å across.", "The LO–TO splitting is from Born charges and ε∞ found by perturbation theory with r²SCAN.", "The sums over the modes are given whether or not the crystal survives to each temperature, and leave out anharmonicity and thermal expansion.", "An instability between the calculated wavevectors could be missed, as could a weak one to a uniform strain.", "The Debye temperature is that of a Debye spectrum with the same mean frequency, and can lie far from the usual one, which rests on the sound waves.", "The dispersion's lines are in the reciprocal axes of the conventional cell, and run from Γ up to the wave that doubles the primitive cell. A point with * is interpolated, which is least sure for the lowest branches, and can make a real mode imaginary. At ζ = 0 the longitudinal modes have their shift for that direction.", "Wavevectors q are in the reciprocal axes of the conventional cell.", "The values leave out spin–orbit coupling.", "The remaining notes are on the crystal's structure and ground state.", "The gap in r²SCAN is typically 20 to 30% too narrow, by our tests.", "With spin–orbit coupling a gap in r²SCAN is usually too narrow, so it needn't be nearer the real one than the gap without."], "structure": {"cell": {"a": 5.798, "b": 8.164, "c": 5.768}, "sites": [["Sr", "4c", 0.0264, 0.25, 0.4943], ["Hf", "4a", 0, 0, 0], ["O", "4c", 0.4849, 0.25, 0.5694], ["O", "8d", 0.2176, 0.5365, 0.7175]], "relaxed_in": "r²SCAN", "starting_structure": "a calculated one from the Materials Project"}, "values": {"has_imaginary_modes": false, "highest_frequency_cm-1": 814, "optical_frequencies_at_gamma_cm-1": [88, 92, 92, 96, 100, 109, 112, 113, 118, 125, 127, 131, 132, 136, 143, 144, 164, 169, 171, 185, 192, 196, 204, 207, 216, 217, 229, 233, 237, 249, 273, 277, 284, 286, 299, 304, 323, 332, 338, 359, 398, 411, 420, 434, 446, 500, 510, 523, 524, 530, 539, 585, 586, 592, 746, 787, 814], "frequencies_at_zone_boundary_cm-1": {"q = (0, 1/2, 0)": [62, 62, 63, 63, 99, 99, 106, 106, 113, 113, 117, 117, 119, 119, 138, 138, 158, 158, 161, 161, 163, 163, 169, 169, 215, 215, 219, 219, 236, 236, 246, 246, 249, 249, 279, 279, 289, 289, 308, 308, 378, 378, 399, 399, 424, 424, 430, 430, 517, 517, 531, 531, 557, 557, 588, 588, 727, 727, 800, 800], "q = (1/2, 0, 1/2)": [70, 70, 83, 83, 96, 96, 103, 103, 103, 103, 112, 112, 113, 113, 116, 116, 143, 143, 170, 170, 186, 186, 187, 187, 202, 202, 233, 233, 248, 248, 270, 270, 290, 290, 297, 297, 334, 334, 334, 334, 340, 340, 340, 340, 436, 436, 446, 446, 499, 499, 519, 519, 519, 519, 591, 591, 746, 746, 787, 787], "q = (0, 0, 1/2)": [74, 74, 81, 81, 94, 94, 99, 99, 104, 104, 118, 118, 128, 128, 145, 145, 146, 146, 164, 164, 181, 181, 182, 182, 193, 193, 216, 216, 230, 230, 264, 264, 278, 278, 284, 284, 290, 290, 332, 332, 366, 366, 366, 366, 440, 440, 447, 447, 518, 518, 550, 550, 558, 558, 573, 573, 748, 748, 784, 784], "q = (0, 1/2, 1/2)": [76, 76, 85, 85, 85, 85, 98, 98, 104, 104, 109, 109, 133, 133, 153, 153, 162, 162, 168, 168, 182, 182, 184, 184, 192, 192, 199, 199, 230, 230, 243, 243, 271, 271, 276, 276, 331, 331, 336, 336, 358, 358, 370, 370, 440, 440, 442, 442, 552, 552, 554, 554, 558, 558, 560, 560, 766, 766, 767, 767], "q = (1/2, 1/2, 0)": [80, 80, 80, 80, 92, 92, 92, 92, 108, 108, 108, 108, 149, 149, 149, 149, 172, 172, 172, 172, 182, 182, 182, 182, 215, 215, 215, 215, 227, 227, 227, 227, 272, 272, 272, 272, 343, 343, 343, 343, 366, 366, 366, 366, 425, 425, 425, 425, 556, 556, 556, 556, 561, 561, 561, 561, 766, 766, 766, 766], "q = (1/2, 0, 0)": [82, 82, 84, 84, 94, 94, 94, 94, 106, 106, 122, 122, 127, 127, 146, 146, 150, 150, 170, 170, 177, 177, 194, 194, 216, 216, 217, 217, 245, 245, 260, 260, 264, 264, 294, 294, 296, 296, 323, 323, 366, 366, 388, 388, 412, 412, 437, 437, 517, 517, 555, 555, 566, 566, 570, 570, 748, 748, 783, 783], "q = (1/2, 1/2, 1/2)": [88, 88, 88, 88, 96, 96, 96, 96, 106, 106, 106, 106, 115, 115, 115, 115, 169, 169, 169, 169, 182, 182, 182, 182, 216, 216, 216, 216, 272, 272, 272, 272, 292, 292, 292, 292, 323, 323, 323, 323, 346, 346, 346, 346, 440, 440, 440, 440, 511, 511, 511, 511, 568, 568, 568, 568, 767, 767, 767, 767]}, "dispersion_cm-1": {"(ζ, 0, 0)": {"ζ = 0": [0, 0, 0, 88, 92, 92, 96, 104, 109, 112, 113, 118, 125, 127, 132, 136, 142, 143, 144, 164, 171, 172, 185, 192, 196, 204, 216, 217, 225, 229, 233, 249, 273, 277, 284, 286, 299, 304, 323, 332, 338, 357, 390, 398, 411, 420, 438, 446, 500, 510, 524, 530, 539, 585, 586, 592, 704, 746, 787, 814], "ζ = 1/4*": [49, 49, 78, 87, 93, 95, 100, 103, 107, 112, 114, 116, 126, 127, 128, 134, 147, 157, 158, 168, 171, 178, 180, 199, 205, 214, 221, 221, 233, 236, 242, 256, 274, 281, 285, 287, 292, 301, 319, 326, 348, 358, 399, 400, 405, 412, 437, 443, 506, 526, 532, 534, 546, 578, 585, 585, 717, 755, 776, 807], "ζ = 1/2": [82, 82, 84, 84, 94, 94, 94, 94, 106, 106, 122, 122, 127, 127, 146, 146, 150, 150, 170, 170, 177, 177, 194, 194, 216, 216, 217, 217, 245, 245, 260, 260, 264, 264, 294, 294, 296, 296, 323, 323, 366, 366, 388, 388, 412, 412, 437, 437, 517, 517, 555, 555, 566, 566, 570, 570, 748, 748, 783, 783]}, "(0, ζ, 0)": {"ζ = 0": [0, 0, 0, 88, 92, 92, 97, 100, 109, 112, 113, 118, 125, 131, 132, 136, 138, 143, 144, 164, 169, 171, 185, 196, 204, 207, 214, 216, 229, 233, 237, 243, 249, 277, 284, 286, 299, 304, 323, 332, 338, 359, 398, 408, 411, 420, 434, 446, 500, 510, 523, 524, 539, 585, 586, 592, 705, 746, 787, 814], "ζ = 1/4*": [34, 35, 63, 81, 82, 96, 100, 101, 109, 111, 118, 123, 128, 132, 135, 139, 142, 144, 147, 159, 165, 167, 180, 191, 208, 214, 217, 226, 227, 231, 236, 239, 253, 276, 277, 280, 290, 303, 303, 325, 355, 377, 393, 413, 415, 417, 432, 442, 512, 519, 522, 527, 537, 580, 586, 591, 712, 741, 790, 810], "ζ = 1/2": [62, 62, 63, 63, 99, 99, 106, 106, 113, 113, 117, 117, 119, 119, 138, 138, 158, 158, 161, 161, 163, 163, 169, 169, 215, 215, 219, 219, 236, 236, 246, 246, 249, 249, 279, 279, 289, 289, 308, 308, 378, 378, 399, 399, 424, 424, 430, 430, 517, 517, 531, 531, 557, 557, 588, 588, 727, 727, 800, 800]}, "(0, 0, ζ)": {"ζ = 0": [0, 0, 0, 88, 92, 94, 96, 100, 109, 112, 113, 118, 125, 127, 131, 132, 136, 144, 147, 164, 169, 171, 189, 192, 204, 207, 216, 217, 219, 229, 237, 249, 258, 273, 277, 284, 299, 301, 323, 332, 338, 359, 398, 411, 420, 429, 434, 446, 500, 510, 523, 524, 530, 585, 586, 592, 707, 746, 787, 814], "ζ = 1/4*": [47, 47, 77, 92, 92, 98, 100, 102, 107, 111, 112, 115, 120, 124, 127, 133, 139, 151, 153, 155, 168, 180, 184, 199, 211, 213, 215, 219, 227, 228, 238, 243, 264, 272, 294, 296, 302, 312, 312, 315, 342, 353, 388, 401, 427, 438, 442, 447, 507, 520, 527, 533, 542, 576, 582, 585, 719, 756, 776, 807], "ζ = 1/2": [74, 74, 81, 81, 94, 94, 99, 99, 104, 104, 118, 118, 128, 128, 145, 145, 146, 146, 164, 164, 181, 181, 182, 182, 193, 193, 216, 216, 230, 230, 264, 264, 278, 278, 284, 284, 290, 290, 332, 332, 366, 366, 366, 366, 440, 440, 447, 447, 518, 518, 550, 550, 558, 558, 573, 573, 748, 748, 784, 784]}}, "density_of_states": {"bin_width_cm-1": 50, "percent_of_modes": [0, 11, 16, 13, 10, 10, 7, 5, 7, 0, 7, 6, 0, 0, 2, 4, 0]}, "mean_frequency_cm-1": 298, "mean_frequency_by_element_cm-1": {"Sr": 131, "Hf": 168, "O": 397}, "debye_temperature_of_the_mean_frequency_K": 572, "widest_gap_cm-1": 112, "branch_groups": [{"branches": 48, "range_cm-1": [0, 447], "kinetic_energy_percent": {"O": 50, "Sr": 25, "Hf": 25}}, {"branches": 8, "range_cm-1": [499, 592], "kinetic_energy_percent": {"O": 99}}, {"branches": 4, "range_cm-1": [704, 814], "kinetic_energy_percent": {"O": 98}}], "zero_point_energy_meV_per_atom": 55.5, "vibrational_free_energy_meV_per_atom": {"50 K": 55, "100 K": 53, "200 K": 41, "298 K": 20, "600 K": -81, "1000 K": -272}, "vibrational_entropy_J_per_K_mol_atoms": {"50 K": 1.8, "100 K": 6.8, "200 K": 16.4, "298 K": 23.9, "600 K": 39.5, "1000 K": 51.8}, "isochoric_heat_capacity_J_per_K_mol_atoms": {"50 K": 4.3, "100 K": 10.4, "200 K": 17.2, "298 K": 20.4, "600 K": 23.6, "1000 K": 24.4}, "isochoric_specific_heat_at_298_K_J_per_g_K": 0.325, "mean_on_site_force_constant_N_per_m": {"Sr": 106, "Hf": 380, "O": 181}, "rms_displacement_along_one_axis_at_298_K_Å": {"Sr": 0.085, "Hf": 0.054, "O": 0.087}, "rms_displacement_along_one_axis_at_0_K_Å": {"Sr": 0.041, "Hf": 0.027, "O": 0.059}, "rms_displacement_by_axis_at_298_K_Å": {"Sr": {"a": 0.088, "b": 0.084, "c": 0.082}, "Hf": {"a": 0.054, "b": 0.055, "c": 0.054}, "O": {"a": 0.09, "b": 0.088, "c": 0.085}}}, "measured": ["Measured: Debye temperature 490 K (orthorhombic perovskite, ceramic, from elastic constants, 91% dense, ultrasonic pulse-echo).", "Measured: heat capacity 103.9 J/(mol K) (300 K).", "Measured: standard entropy 113 J/(mol K) (298 K)."], "ground_state": {"method": "r²SCAN", "program": "dft", "energy_above_hull_meV_per_atom": 0, "magnetic_order": "none"}, "notes_on_the_results": {"notes": ["The optical frequencies at Γ are without the shift of the longitudinal modes, which takes none above the highest.", "The zone's boundary is listed only where a wave doubles the cell. The softest mode there has 55% of its kinetic energy on Hf, 35% on Sr and 10% on O, and moves the atoms mostly along a. Sr moves furthest."]}, "run_times": {"this_property": ["r²SCAN single point, 21 runs (20 atoms, 32 k-points): 14 to 23 s each on 4 vCPUs (AMD EPYC), summing to 6.8 min.", "r²SCAN single point, 60 runs (40 atoms, 16 k-points): 12 to 23 s each on 16 vCPUs (AMD EPYC), summing to 17 min.", "r²SCAN DFPT permittivity and Born charges with their ground state (20 atoms, 36 k-points, further k-points of its own for the field's response): 71 s on 4 vCPUs (AMD EPYC).", "phonopy, phonon spectrum and thermal properties from given force constants (20 atoms): 4 s on 4 vCPUs (AMD EPYC).", "phonopy, phonon density of states from given force constants (20 atoms): 2 s on 4 vCPUs (AMD EPYC).", "phonopy, phonon dispersion from given force constants (20 atoms): 2 s on 4 vCPUs (AMD EPYC).", "Together these used 5.2 vCPU-hours."]}}